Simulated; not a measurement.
{"fragment": "HBr", "formula": "HBr", "face": "ZrSi₂(021)", "about": "Part of a network of reactions for the thermal atomic layer deposition of ZrSi2 on itself. The slab was cut from the crystal at rev-vdW-DF2's lattice (a = 3.698, b = 14.789, c = 3.674 Å), and is 8.9 Å thick, with its lowest 56% of atoms held and Si outermost. In rev-vdW-DF2 it had the lowest surface energy, by only 2.8%, of 36 endings of 9 low-index faces that aren't polar, each in its smallest cell, at chemical potentials midway between those of the film's equilibria with its two neighbouring solids. In rev-vdW-DF2's tests of this slab with Cl, CO and an adatom, a finer k-mesh than the energies' moved an energy of adsorption by up to 0.02 eV (1.3%), a wider cell (where the site was the same) by 0.03 eV (2.3%), and more held layers by 0.10 eV (7.1%), where the percentages are of those energies' mean size. By rev-vdW-DF2's static energies this ending would take up more Si even at the film's Si-poor limit, so a lone fragment here binds to a face that would probably be partly covered.", "method": "Plane-wave PAW DFT. rev-vdW-DF2 made the structures and vibrations, from starts that learned potentials proposed, and r²SCAN+rVV10, optB88-vdW and RPBE are single points on those structures. optB88-vdW is close kin to rev-vdW-DF2, so their agreement shows little, and RPBE has no dispersion, so it binds large fragments too weakly. A star marks what is adsorbed. Each fragment is alone in its cell on a clean face, where a film that grows is crowded and rough. Energies are electronic, with no zero-point energy unless they say so. The slab is Zr18Si36, with its lowest 30 atoms held, in a cell of 0.92 nm² by 25 Å, with a dipole correction. Its k-mesh is 2×2 shifted for structures and 3×3 for energies, which are extrapolated from a Gaussian smearing of 0.2 eV. Each energy had a search for lower electronic states. rev-vdW-DF2's also tested for a magnet, and the other methods have spin only where it found one. Free molecules and solids were relaxed in rev-vdW-DF2 too, in cells and meshes of their own, and each method has one cutoff for them and the slab. Atoms count as bonded within 1.22 times the sum of their covalent radii plus 0.1 Å, and hollows of different stacking aren't told apart. Wavenumbers are with the slab held still, so by the reduced mass the stretch of a bond to one of its atoms is too low, by up to about half where that atom is much the lighter.", "search": "The learned potential PET-MAD relaxed 32 starts, which were made by docking it at random sites. It then tried 16 changes to the lowest. Another learned potential relaxed 48 more starts. DFT relaxed 5 of the proposed structures.", "known_errors": ["Against 9 binding energies of H, O and small molecules on Ru, Rh and Ir, derived from measurements, the mean absolute error was 0.33 eV (29% of the mean size) in rev-vdW-DF2, 0.49 (43%) in r²SCAN+rVV10, 0.33 (29%) in optB88-vdW and 0.29 (25%) in RPBE. In rev-vdW-DF2, all of them were too strong. RPBE's error is mostly that of NH₃ and two alkanes, which it binds too weakly or not at all. In rev-vdW-DF2, 7 differences between them of over 0.2 eV (0.61 on average) were 25% off, and 100% had the right sign. So rev-vdW-DF2 missed our pass mark (0.2 eV and 25%, with differences under 50% off and 85% right in sign). Trends between faces are barely tested. No measured case had a halogen, a precursor or a large ligand, or was on Mo or a compound.", "A random 75 early fragments were searched again, about three times as hard and from another seed. In rev-vdW-DF2 that found a state over 0.1 eV lower (3% of a mean formation energy) in 6 of them, by at most 0.8 eV. The larger ones among them had had about 50 to 65 starts on PET-MAD, where later ones have 112."], "first_starts_that_became_something_else_on_PET-MAD": {"Br* + H*": 22}, "adsorption_energy_eV": {"reaction": "HBr(g) → HBr*", "rev-vdW-DF2": -0.33, "r²SCAN+rVV10": -0.32, "optB88-vdW": -0.35, "RPBE": 0.12, "range": "0.47 eV, 168% of their mean size (0.03 eV without RPBE)", "signs": "differ, but only by RPBE's"}, "desorption": {"about": "Whole, by detailed balance with an ideal gas, assuming that every collision sticks with no barrier, on 15 sites a nm². It may react sooner. The adsorbate's atoms vibrate harmonically on a rigid slab, with imaginary modes and those under 50 cm⁻¹ raised to that, which understates the entropy of what is loosely bound.", "°C": [200, 300, 400], "rev-vdW-DF2_zero_point_change_on_adsorbing_eV": 0.03, "free_energy_of_adsorption_at_10_Pa_eV": {"rev-vdW-DF2": [0.73, 0.94, 1.15], "r²SCAN+rVV10": [0.74, 0.95, 1.16], "optB88-vdW": [0.71, 0.92, 1.13]}, "log10_rate_constant_per_s": {"rev-vdW-DF2": [11.7, 12.2, 12.5], "r²SCAN+rVV10": [11.8, 12.3, 12.6], "optB88-vdW": [11.5, 12.0, 12.4], "range": [0.3, 0.3, 0.2]}, "unbound_at_this_structure_or_too_weakly_bound_for_a_rate_in": ["RPBE"]}, "in_rev-vdW-DF2": {"bonded": "Br to 1 Zr", "bonds_to_the_slab_Å": {"Br1–Zr(s)": [2.96]}, "own_bonds_Å": {"Br1–H2": 1.48}, "bader_charge_e": -0.08, "bader_charges_e": {"Br1": -0.16, "H2": 0.09}, "work_function_eV": {"clean": 4.95, "with_it": 4.55}, "d_band_centre_of_the_bonded_atoms_when_clean_eV": 1.31, "largest_move_of_a_slab_atom_Å": 0.13, "wavenumbers_cm-1": "36 57 78 297 459 2142", "poses_and_their_eV_above_it_on_the_structures_mesh": [["Br to 1 Zr", 0.0], ["Br to 1 Zr", 0.07]], "structure_Å": "Br1 0.00 0.00 1.92; H2 -1.03 0.69 2.73; Zr(s) -0.58 0.39 -0.96"}, "doubts": ["Some of these results are doubtful; see the notes after them."], "notes_on_the_results": {"doubts": ["In DFT 3 of its 5 starts didn't stay whole, and the lowest of those became Br* + H*, so this minimum may be a high and short-lived one, whose energy is no guide to how strongly the face binds it."]}, "run_times": ["a search for a fragment's poses with the learned potential PET-MAD (56 atoms): 97 s on 16 vCPUs (AMD EPYC).", "relaxations with a learned potential, and not DFT (56 atoms): 5 s on one shared H100.", "rev-vdW-DF2 relaxation of a slab, 6 runs (54 to 56 atoms): 18 to 145 s each on 16 vCPUs (AMD EPYC, Intel Xeon).", "rev-vdW-DF2 single point on a slab, with a search for lower electronic states, 3 runs (54 to 56 atoms): 11 to 211 s each on 16 vCPUs (AMD EPYC, Intel Xeon).", "r²SCAN+rVV10 single point on a slab, with a search for lower electronic states, 2 runs (54 to 56 atoms): 76 to 105 s each on 16 vCPUs (AMD EPYC, Intel Xeon).", "optB88-vdW single point on a slab, with a search for lower electronic states, 2 runs (54 to 56 atoms): 31 to 50 s each on 16 vCPUs (Intel Xeon).", "RPBE single point on a slab, with a search for lower electronic states, 2 runs (54 to 56 atoms): 16 to 86 s each on 16 vCPUs (AMD EPYC, Intel Xeon).", "rev-vdW-DF2 force constants of an adsorbate by finite differences in the DFT code (56 atoms): 88 s on 16 vCPUs (AMD EPYC)."]}